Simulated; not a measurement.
{"step": "HI* + O* → OH* + I*", "face": "RhAl(110)", "about": "Part of a network of reactions for the thermal atomic layer deposition of RhAl on itself. The slab was cut from the crystal at rev-vdW-DF2's lattice (a = 2.990 Å), and is 6.4 Å thick, with its lowest 50% of atoms held and Al and Rh outermost. In rev-vdW-DF2 it had the lowest surface energy of 8 endings of 5 low-index faces that aren't polar, each in its smallest cell, at chemical potentials midway between those of the film's equilibria with its two neighbouring solids. In rev-vdW-DF2's tests of this slab with Cl, CO and an adatom, a finer k-mesh than the energies' moved an energy of adsorption by up to 0.04 eV (2.3%), a wider cell (where the site was the same) by 0.009 eV (0.5%), and more held layers by 0.06 eV (3.7%), where the percentages are of those energies' mean size.", "method": "Plane-wave PAW DFT in our DFT code. rev-vdW-DF2 made the structures and vibrations, from starts that learned potentials proposed, and r²SCAN+rVV10, optB88-vdW and RPBE are single points on those structures. optB88-vdW is close kin to rev-vdW-DF2, so their agreement shows little, and RPBE has no dispersion, so it binds large fragments too weakly. A star marks what is adsorbed. Each fragment is alone in its cell on a clean face, where a film that grows is crowded and rough. Energies are electronic, with no zero-point energy unless they say so. The slab is Al32Rh32, with its lowest 32 atoms held, in a cell of 1.01 nm² by 25 Å, with a dipole correction. Its k-mesh is 2×2 shifted for structures and 3×3 for energies, which are extrapolated from a Gaussian smearing of 0.2 eV. Each energy had a search for lower electronic states. rev-vdW-DF2's also tested for a magnet, and the other methods have spin only where it found one. Wavenumbers are with the slab held still, so by the reduced mass the stretch of a bond to one of its atoms is too low, by up to about half where that atom is much the lighter. Reactants and products are each at their lowest found, and apart, from runs that aren't among those timed here. Atoms count as bonded within 1.22 times the sum of their covalent radii plus 0.1 Å, and hollows of different stacking aren't told apart.", "search": "The learned potential PET-MAD began 18 scans and 40 guesses with the bonds half made, and refined the lowest. Another learned potential climbed from 32 copies of the lowest tops. DFT tried 2 of the lowest paths, and a lower one may exist. Moves between sites and conformers are taken to be faster than the step. One calculator jumped between all these structures, which is the likely cause of any warning on its trajectory's energy.", "known_errors": ["Against 15 barriers of small molecules on Ru, Rh, Ir and NiAl, derived from measurements (three are those of functionals that match molecular beams, one of them RPBE), the mean absolute error was 0.41 eV (46% of the mean size) in rev-vdW-DF2, 0.50 (55%) in r²SCAN+rVV10, 0.35 (39%) in optB88-vdW and 0.16 (18%) in RPBE. On average rev-vdW-DF2 put the 7 from the gas 0.56 eV (77%) too low, the 5 splittings on the surface 0.29 eV (31%) too low and the 3 recombinations 0.28 eV (22%) too high. In rev-vdW-DF2, 29 differences between them of over 0.2 eV (0.87 on average) were 58% off, and 86% had the right sign. So rev-vdW-DF2 missed our pass mark (0.2 eV and 25%, with differences under 50% off and 85% right in sign). RPBE met it. Trends between faces are barely tested. No measured case had a halogen, a precursor or a large ligand, or was on Mo or a silicide.", "A random 162 steps were searched again on PET-MAD alone, about three times as hard and from another seed. In rev-vdW-DF2 its top was over 0.1 eV lower (about 14% of a typical barrier) in 24, and that much higher in 11. Only 10 of the lower ones were converged saddles that lead to the products, and those were at most 0.5 eV lower.", "As a test of the program alone, VASP made r²SCAN+rVV10 single points on the same structures for 1099 steps of smaller fragments without spin. Its barriers differed from our DFT code's by a mean 0.004 eV (0.6% of their mean size), and by at most 0.03."], "outcome": "The top is a saddle that was converged on DFT's forces, with a negative curvature along its mode. DFT relaxations from its two sides gave the structures before and after it. Those could stop at 0.05 eV/Å, so either may be a shelf and no true minimum.", "top_above_the_reactants_eV": {"rev-vdW-DF2": -0.03, "r²SCAN+rVV10": -0.05, "optB88-vdW": -0.03, "RPBE": -0.01, "range": "0.04 eV, of values near zero (0.02 eV without RPBE)"}, "reaction_energy_eV": {"rev-vdW-DF2": -1.47, "r²SCAN+rVV10": -1.59, "optB88-vdW": -1.38, "RPBE": -1.41, "range": "0.21 eV, 14% of their mean size (0.21 eV without RPBE)", "signs": "agree"}, "rates": {"about": "By transition-state theory, at kT/h over the highest in free energy of the top and the two sides, with no tunnelling, diffusion or count of equivalent paths. Where two fragments meet, a constant is per site, and is to be multiplied by both coverages. The adsorbate's atoms vibrate harmonically on a rigid slab, with imaginary modes and those under 50 cm⁻¹ raised to that, which understates the entropy of what is loosely bound.", "°C": [200, 300, 400], "forward": {"rev-vdW-DF2_zero_point_change_to_the_top_eV": -0.01, "rev-vdW-DF2_prefactor_over_the_top_at_300_°C_per_s": "3.6e+12", "log10_rate_constant_per_s": {"rev-vdW-DF2": [13.0, 12.9, 12.9], "r²SCAN+rVV10": [13.0, 13.0, 13.0], "optB88-vdW": [13.0, 12.9, 12.9], "RPBE": [12.7, 12.7, 12.7], "range": [0.3, 0.3, 0.3], "range_without_RPBE": [0.0, 0.1, 0.1]}}, "backward": {"rev-vdW-DF2_zero_point_change_to_the_top_eV": -0.12, "rev-vdW-DF2_prefactor_over_the_top_at_300_°C_per_s": "6.7e+12", "log10_rate_constant_per_s": {"rev-vdW-DF2": [-1.2, 1.3, 3.0], "r²SCAN+rVV10": [-2.5, 0.3, 2.2], "optB88-vdW": [-0.3, 2.0, 3.6], "RPBE": [-0.9, 1.5, 3.2], "range": [2.2, 1.7, 1.4], "range_without_RPBE": [2.2, 1.7, 1.4]}}}, "in_rev-vdW-DF2": {"apart": {"HI*": "I to 1 Rh", "O*": "O to 2 Al and 1 Rh", "I*": "I to 1 Al and 2 Rh", "OH*": "O to 2 Al and 1 Rh"}, "along_the_path": {"before": {"eV_against_the_top_on_the_structures_mesh": 0.0, "parting_I1–H2_Å": 1.66, "forming_H2–O3_Å": 3.87, "bonded": "I to 1 Rh; O to 2 Al and 1 Rh"}, "top": {"eV_against_the_top_on_the_structures_mesh": 0.0, "parting_I1–H2_Å": 1.65, "forming_H2–O3_Å": 3.36, "bonded": "I to 1 Rh; O to 2 Al and 1 Rh"}, "after": {"eV_against_the_top_on_the_structures_mesh": -1.38, "parting_I1–H2_Å": 3.56, "forming_H2–O3_Å": 0.98, "bonded": "I to 1 Al and 2 Rh; O to 2 Al and 1 Rh"}}, "at_the_top": {"bonds_to_the_slab_Å": {"I1–Rh(s)": [2.73], "O3–Al(s)": [1.81, 1.81], "O3–Rh(s)": [2.26]}, "own_bonds_Å": {"I1–H2": 1.65}, "bader_charge_e": -1.37, "bader_charges_e": {"I1": 0.19, "H2": -0.05, "O3": -1.5}, "work_function_eV": {"clean": 5.05, "with_it": 4.53}, "d_band_centre_of_the_bonded_atoms_when_clean_eV": -1.61, "largest_move_of_a_slab_atom_Å": 0.15, "wavenumbers_cm-1": "101i 30 35 91 190 424 448 506 2019", "structure_Å": "I1 0.00 0.00 2.63; H2 1.17 -1.09 3.06; O3 -0.23 -3.39 1.05; Rh(s) 0.06 0.03 -0.10; Al(s) 0.95 -2.47 0.03; Al(s) -0.75 -4.83 0.09; Rh(s) -1.78 -2.33 -0.21"}}, "notes": ["In rev-vdW-DF2, r²SCAN+rVV10, optB88-vdW the top lies below the reactants or the products, so the barrier is only the rise to the higher of those."], "run_times": ["a search for a fragment's poses with the learned potential PET-MAD (66 atoms): 159 s on 16 vCPUs (Intel Xeon).", "a search for a step's saddles with the learned potential PET-MAD (67 atoms): 851 s on 16 vCPUs (AMD EPYC).", "rev-vdW-DF2 search for a saddle and its ends in our DFT code, with the learned potential PET-MAD choosing the steps, 2 runs (67 atoms): 89 to 758 s each on 16 vCPUs (AMD EPYC).", "rev-vdW-DF2 relaxation of a slab in our DFT code (64 atoms): 21 s on 16 vCPUs (AMD EPYC).", "rev-vdW-DF2 single point on a slab in our DFT code, with a search for lower electronic states, 3 runs (64 to 67 atoms): 12 to 296 s each on 16 vCPUs (AMD EPYC, Intel Xeon).", "r²SCAN+rVV10 single point on a slab in our DFT code, with a search for lower electronic states, 2 runs (64 to 67 atoms): 72 to 140 s each on 16 vCPUs (AMD EPYC).", "optB88-vdW single point on a slab in our DFT code, with a search for lower electronic states, 2 runs (64 to 67 atoms): 21 to 28 s each on 16 vCPUs (AMD EPYC).", "RPBE single point on a slab in our DFT code, with a search for lower electronic states, 2 runs (64 to 67 atoms): 18 to 81 s each on 16 vCPUs (AMD EPYC, Intel Xeon).", "searches for saddles and their ends with a learned potential, and not DFT (67 atoms): 47 s on one shared H100.", "rev-vdW-DF2 force constants of an adsorbate by finite differences in our DFT code (67 atoms): 112 s on 16 vCPUs (AMD EPYC)."]}